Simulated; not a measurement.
{"material": "amorphous Al₇₈Mg₂₂ oxide", "nominal_atomic_percent": {"Al": 32.64, "Mg": 9.21, "O": 58.16}, "how_its_cells_were_made": "The learned potential PET-MAD-S 1.6 cooled 6 melts of about 98 atoms (starting temperature 3100 to 3600 K) at 68 to 79 K/ps, with its pressure corrected to DFT's, to 45% of their starting temperature, and then to 300 K in a few ps. VASP, in r²SCAN+rVV10 without spin, then relaxed each glass's atoms and volume at 0 K. Springs kept the hot anions from pairing. So fast a quench leaves more disorder than a real glass has, and the composition may really crystallise or unmix.", "cell": "Number 2 of 6. One cell's values scatter about the glass's.", "atoms_in_the_cell": {"Al": 32, "Mg": 9, "O": 57}, "structure": {"method": "A learned potential's quench, last relaxed in r²SCAN+rVV10 by our DFT code.", "cubic_cell_side_angstrom": 10.234, "positions_angstrom": {"Al": [[5.56, 9.1, 0.26], [3.9, 7.09, 8.46], [9.59, 2.79, 0.32], [6.91, 4.24, 1.55], [5.59, 4.41, 7.29], [5.82, 1.07, 6.83], [8.23, 5.03, 6.64], [3.42, 9.26, 6.23], [8.88, 8.35, 0.51], [5.36, 8.19, 4.44], [5.25, 1.81, 1.3], [1.93, 4.65, 9.76], [6.93, 2.9, 9.03], [9.24, 7.45, 8.17], [1.88, 1.43, 5.62], [7.86, 8.13, 5.47], [2.07, 1.25, 0.98], [2.62, 4.05, 7.32], [0.19, 3.85, 5.0], [8.57, 0.47, 8.52], [1.31, 8.73, 2.34], [4.72, 4.72, 10.1], [6.02, 5.13, 4.37], [3.39, 7.15, 1.12], [3.77, 3.5, 4.61], [8.87, 5.89, 3.53], [6.58, 2.0, 3.76], [0.5, 8.85, 5.38], [9.37, 5.71, 0.68], [0.94, 1.83, 8.35], [6.42, 8.67, 7.65], [1.01, 6.3, 6.9]], "Mg": [[3.89, 1.54, 8.8], [1.66, 5.18, 2.44], [7.28, 9.91, 2.74], [1.29, 8.91, 9.38], [2.93, 6.62, 4.45], [10.13, 1.03, 3.15], [3.69, 0.4, 3.29], [6.56, 7.08, 2.04], [8.77, 1.43, 5.6]], "O": [[7.33, 4.29, 8.1], [8.86, 6.82, 2.0], [5.74, 3.25, 0.05], [6.98, 8.27, 3.7], [6.1, 8.73, 5.93], [2.39, 10.06, 1.95], [0.4, 1.85, 1.41], [7.28, 5.15, 3.12], [6.98, 0.14, 7.85], [0.31, 8.71, 0.93], [4.87, 5.55, 8.52], [9.76, 1.23, 7.51], [1.9, 0.75, 9.46], [6.52, 5.22, 6.02], [2.86, 4.71, 3.82], [3.5, 2.15, 1.46], [0.77, 5.24, 0.71], [9.59, 5.83, 7.42], [6.71, 1.53, 5.47], [8.54, 4.15, 0.79], [8.56, 6.55, 5.07], [3.28, 5.39, 0.68], [2.15, 5.61, 8.22], [5.16, 0.56, 0.01], [1.34, 4.58, 6.13], [4.28, 0.29, 7.13], [2.92, 7.81, 9.78], [8.81, 6.85, 9.77], [4.96, 6.52, 4.1], [5.94, 5.56, 0.94], [8.26, 1.15, 3.54], [1.78, 9.97, 6.04], [8.84, 3.65, 5.7], [5.55, 0.69, 2.86], [6.69, 2.62, 2.09], [0.58, 3.25, 9.34], [8.27, 1.87, 9.65], [3.84, 9.04, 4.49], [0.67, 7.92, 7.78], [0.47, 9.41, 3.68], [2.12, 2.28, 7.15], [5.61, 2.51, 7.86], [4.85, 8.07, 1.52], [7.76, 7.66, 7.3], [4.07, 4.09, 6.31], [0.48, 2.06, 4.77], [9.12, 9.22, 9.17], [10.23, 4.79, 3.5], [7.27, 8.94, 0.99], [3.24, 3.54, 9.09], [3.58, 7.66, 6.86], [1.25, 7.23, 5.34], [5.39, 8.22, 8.96], [9.07, 9.39, 5.7], [5.45, 3.49, 4.1], [2.25, 7.21, 2.49], [3.23, 1.82, 4.6]]}}, "density": {"method": "The volume that VASP's r²SCAN+rVV10 gave after the learned potential's quench.", "known_error": "It was 4% from the measured density (root mean square) in 45 oxide glasses and dense films.", "g_per_cm3": 3.09}, "thermal_conductivity": {"method": "Calculated by the harmonic theory of Allen and Feldman, in r²SCAN+rVV10 without spin, by our plane-wave PAW DFT code. That relaxed the cell's atoms again at its volume, to 0.003 eV/Å, and found its force constants by perturbation theory, at 500 eV and Γ. They were interpolated to 4×4×4 wavevectors, with the long-ranged forces of the Born charges. A mode's diffusivity sums its couplings to the others by the heat flux, and we gave that sum's delta function a Gaussian's standard deviation of 1.5 meV, which is four spacings of the lower half of the modes. The modes have Bose–Einstein statistics, and the structure is frozen at every temperature. Anharmonicity, the long free paths of sound waves, any electrons' heat and a film's interfaces are left out.", "known_error": "It usually reads low, and it failed its check on films. For about 55 bulk oxide glasses at room temperature, it gave a median 0.8 of the measured value, and 0.65 to 1.1 for eight in ten. About a quarter of those were measured as diffusivities, which we multiplied by our own heat capacities. For 19 oxide and nitride films the median was 0.8 too, but that range was 0.5 to 1.6, and it predicted the changes between one laboratory's films no better than assuming none. In–Zn and In–Ga–Zn oxides read 0.45 to 0.75, and no oxide of Hf or Zr could be checked. Other temperatures are nearly unchecked, and the cold values can be much lower still, as Si₃N₄'s was at 100 K.", "at_300_k_w_per_m_k": 1.5, "along_x_y_and_z_at_300_k_w_per_m_k": [1.58, 1.41, 1.52], "by_temperature_w_per_m_k": {"100 K": 0.589, "150 K": 0.93, "200 K": 1.18, "250 K": 1.37, "300 K": 1.5, "400 K": 1.67, "500 K": 1.77, "600 K": 1.83}}, "dielectric_response": {"method": "Perturbation theory in r²SCAN+rVV10 by our DFT code, on a shifted 2×2×2 mesh, with the ions' part from the harmonic modes at Γ. One soft mode can dominate that part in a cell.", "known_error": "These weren't themselves checked against measurements. In 356 oxide cells both constants were a median 2% above those of a method in VASP, whose static constant erred by about 25% against measured oxides. That one was 1.6 to 1.8 times too high for five of nine films with much La or Zr, and only 0.4 to 0.6 of the four highest measured constants, those of Nb₂O₅, SrTa₂O₆, LaLuO₃ and a bismuth borate.", "electronic_dielectric_constant": 2.8, "static_dielectric_constant": 9.35, "mean_born_charges_e": {"Al": 2.68, "Mg": 2.05, "O": -1.83}}, "run_times": ["r²SCAN+rVV10 relaxation, perturbation theory with a field and Allen–Feldman sums in our DFT code (98 atoms): 337 s on 16 vCPUs (AMD EPYC)."]}